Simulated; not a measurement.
{"formula": "Ca2Pb", "space_group": "Pnma", "property": "point defect", "of": {"defect": "Sb on Pb's site"}, "method": {"name": "r²SCAN supercell at one k-point, searched from several starting structures in PBEsol, corrected for its size, and set against HSE06's band edges", "program": "VASP 6.6.1, with our DFT code for the band edges and the permittivity, and pydefect 0.10.1 for the correction"}, "notes": ["Only the nearest neighbours are listed, so longer bonds may be left out.", "The remaining notes are on the crystal's structure and ground state.", "The ground state's two gaps alone don't show whether spin–orbit coupling has inverted the bands.", "Without spin–orbit coupling, the gap in r²SCAN of a compound of Pb, Bi or Po can be far wider than the real one, as it is in PbTe and Bi₂Te₃.", "With spin–orbit coupling a gap in r²SCAN is usually too narrow, unless the bands are inverted, so it needn't be nearer the real one than the gap without."], "caution": "Some of these results are doubtful; see the notes after them.", "structure": {"cell": {"a": 7.991, "b": 5.111, "c": 9.581}, "sites": [["Ca", "4c", 0.021, 0.25, 0.184], ["Ca", "4c", 0.1575, 0.25, 0.5717], ["Pb", "4c", 0.2507, 0.25, 0.8928]], "relaxed_in": "r²SCAN", "starting_structure": "a calculated one from the Materials Project"}, "values": {"host_band_gap_eV": 0.36, "stable_charges": [1, 0], "further_charges_may_be_stable": true, "transition_levels": [{"charges": "+1/0", "above_valence_band_eV": 0.35, "below_conduction_band_eV": 0.01, "kind": "shallow donor"}], "formation_energy_with_fermi_level_at_valence_band_top_eV": {"+1": 0.04, "0": 0.39}, "formation_energy_with_fermi_level_in_mid_gap_eV": 0.22, "growth_for_these_energies": {"favours_the_defect": "most", "chemical_potentials_from_elements_at_0_K_eV": {"Sb": -3.14, "Pb": -2.1}, "in_equilibrium_with": ["solid Ca₂Sb from the Materials Project"]}}, "ground_state": {"method": "r²SCAN", "program": "our DFT code", "energy_above_hull_meV_per_atom": 0, "magnetic_order": "none"}, "notes_on_the_results": {"notes": ["Charges from +1 to −1 were calculated, in a supercell of 48 atoms whose images lie 12.5 Å apart. There, at one mean-value k-point, away from Γ, VASP relaxed ten defect structures with PBEsol, and then, with r²SCAN, the best at each charge that the defect held. A relaxation stops, often at its first step in the second functional, once it is predicted to gain under 4 meV more in the first or 8 meV in the second, and that gain is counted. One that runs out of steps may have up to 50 meV left. The size correction (after Kumagai and Oba) uses a static permittivity of 23 to 28 by axis, from our DFT code's perturbation theory with r²SCAN. That functional gives this crystal a direct gap of only 0.31 eV, so the permittivity is a rough one, from a coarse k-mesh that avoids the points of high symmetry.", "Aligned by the mean electrostatic potential, HSE06's valence-band top lies 0.02 eV below r²SCAN's, and its conduction-band bottom 0.03 eV above r²SCAN's, whose gap is 0.32 eV with the supercell's settings. These values leave out spin–orbit coupling, which narrows the ground state's gap by 0.12 eV. Unless it is said below, a deep level stays put while those edges move, so its depth changes by that edge's shift.", "The level (+1/0) is shallow: no deeper state of its electron was found by a search that began in PBEsol, and a hydrogen-like model with a calculated band mass of 0.28 free-electron masses binds it by under 0.01 eV.", "At a charge of +1, it has 9 Ca at 3.17 to 3.77 Å, where Pb had 9 Ca at 3.16 to 3.72 Å.", "At a charge of −1 the extra electrons spread widely from each of the search's usual starting structures that settled in PBEsol, whose conduction band lies too low. So four distorted starting structures were relaxed again at a k-point where that band lies 0.29 eV higher. None gave a settled structure with those electrons localised in the gap. A DX centre isn't ruled out."], "on_the_method": {"known_error": "Twenty donors' levels were 0.15 eV from measured ones on average, but the seven deeper than 0.1 eV were 0.4 off and the worst 1.4; formation energies were 0.5 eV off for Schottky and Frenkel pairs, nearly all in halides, and a like calculation of neutral oxygen vacancies was 0.8 eV off."}}, "run_times": {"this_property": ["Our DFT code, r²SCAN single point (12 atoms, 24 k-points): 11 s on 4 vCPUs (AMD EPYC).", "Our DFT code, HSE06 single point with band energies (12 atoms, 54 k-points, bands at 3 k-points): 3.8 min on 16 vCPUs (AMD EPYC).", "Our DFT code, r²SCAN single point with band energies (12 atoms, 54 k-points, bands at 4 k-points): 16 s on 4 vCPUs (AMD EPYC).", "Our DFT code, r²SCAN DFPT permittivity and Born charges with their ground state (12 atoms, 45 k-points): 4.2 min on 16 vCPUs (AMD EPYC).", "Our DFT code, r²SCAN DFPT Γ-point phonons with their ground state (12 atoms, 45 k-points): 14 min on 16 vCPUs (AMD EPYC).", "pydefect, finite-size charge corrections, 9 runs: 2 s each on 4 vCPUs, summing to 18 s.", "Its runs, timed or not, include those on the perfect crystal, and any on an element, but not those behind its hull of competing phases."]}}